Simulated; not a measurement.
{"formula": "Ru2VGe", "space_group": "P4/mmm", "property": "magnetic ground state among collinear orders", "method": {"name": "r²SCAN", "program": "dft", "known_error": "On metals of V to Ni other than oxides and halides in our tests, it told rightly whether a magnet has a net moment or is an antiferromagnet in 82 of 96, made strong magnets' net moments 14% too large on average, and gave moments to 13 of 22 that have no magnetic order. Its competing phases and elements may have used any of our builds. Put on one zero, their energies agreed within 0.13 meV per atom in nine of ten, but about one magnetic run in fifty ended in another state."}, "notes": ["The moments are spins alone, and a site's is that within a sphere whose radius is about 0.4 of its atom's shortest bond.", "Plain r²SCAN's moments in the antiferromagnetic metals that we tested were about right where the measured ones are large, but 1 to 2 μB too high where those are about 2 μB or less. Plain r²SCAN also gives moments, small or large, to many metals that have no magnetic order."], "caution": "Some of these results are doubtful; see the notes after them.", "values": {"magnetic_order": "antiferromagnetic", "kind_of_order_is_decided_in_this_method": true, "net_moment_μB_per_formula_unit": 0.0, "site_moments_μB": {"V": [1.02, -1.02]}, "list_of_orders": [{"order": "the ground state's order (spins opposed in none of the V–V pairs at 3.03 Å and all at 4.21 Å)", "energy_meV_per_magnetic_atom": -2.5}, {"order": "parallel spins", "energy_meV_per_magnetic_atom": 0}, {"order": "spins opposed in none of the V–V pairs at 3.03 Å and half at 4.21 Å", "energy_meV_per_magnetic_atom": 1.4}, {"order": "spins opposed in half of the V–V pairs at 3.03 Å and all at 4.21 Å", "energy_meV_per_magnetic_atom": 8.6}, {"order": "spins opposed in all of the V–V pairs at 3.03 Å and all at 4.21 Å", "energy_meV_per_magnetic_atom": 12.9}]}, "structure": {"cell": {"a": 4.217, "c": 3.021}, "sites": [["Ru", "2e", 0, 0.5, 0.5], ["V", "1a", 0, 0, 0], ["Ge", "1c", 0.5, 0.5, 0]], "relaxed_in": "r²SCAN", "starting_structure": "a calculated one from the Open Quantum Materials Database"}, "ground_state": {"method": "r²SCAN", "program": "dft", "energy_above_hull_meV_per_atom": 77}, "notes_on_the_results": {"notes": ["By their coarse meshes of k-points, the list's energies can be several meV off.", "The crystal lies 77 meV per atom above another structure of this formula, one from the Materials Project in space group Fm-3m.", "Spins are parallel out to 3.02 Å, and opposed in all of the V–V pairs at 4.22 Å and in all at 5.19 Å. The spins form alternating (110) layers, 3.0 Å apart.", "This is the lowest state found from ten collinear starts. The list's distances and energies, per V, are from rougher runs with fewer k-points, on the structure relaxed from parallel spins. With the two compared states relaxed and with the full k-points, this state lies 4.3 meV per V below parallel spins. The list leaves out further states, from +13.0 up."]}}